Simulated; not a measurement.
{"formula": "C7H4Cl2N4", "space_group": "P2_1/c", "property": "effective masses", "method": {"name": "r²SCAN+rVV10 without spin–orbit coupling or phonons, as the bare bands' conductivity masses, averaged over each edge's carriers at 300 K", "program": "The DFT code and BoltzTraP2 26.3.1"}, "notes": ["A carrier's mass is the harmonic mean over directions.", "The distance to the next band is the least at one k-point, among the states within 0.1 eV of the edge.", "A density-of-states mass gives the effective density of states at 300 K, and can lie under the conductivity mass where a band isn't parabolic.", "Values are capped at 50 mₑ. A heavier mass is only rough, and the interpolation's noise can make it far too light.", "Coordinates of k are in the reciprocal axes of the conventional cell.", "The remaining notes are on the crystal's structure and ground state.", "In a crystal of molecules, the gap in r²SCAN+rVV10 was typically 35 to 45% narrower than by G₀W₀ in our tests."], "caution": "Some of these results are doubtful; see the notes after them.", "structure": {"cell": {"a": 3.661, "b": 8.917, "c": 24.761, "beta": 91.26}, "sites": [["C", "4e", 0.0073, 0.1618, 0.4177], ["C", "4e", 0.0796, 0.0405, 0.8856], ["C", "4e", 0.0735, 0.643, 0.6505], ["C", "4e", 0.1058, 0.7093, 0.1335], ["C", "4e", 0.1515, 0.2307, 0.9527], ["C", "4e", 0.1885, 0.0814, 0.9376], ["C", "4e", 0.2947, 0.609, 0.2245], ["H", "4e", -0.0147, 0.0457, 0.4297], ["H", "4e", 0.1739, 0.6059, 0.6897], ["H", "4e", 0.2048, 0.6995, 0.2498], ["H", "4e", 0.3041, -0.0014, 0.9649], ["N", "4e", 0.2582, 0.6032, 0.1702], ["N", "4e", 0.4043, 0.0274, 0.6532], ["N", "4e", 0.4583, 0.0144, 0.7411], ["N", "4e", 0.5226, 0.0955, 0.696], ["Cl", "4e", 0.1442, 0.641, 0.3644], ["Cl", "4e", 0.2994, 0.2163, 0.5167]], "relaxed_in": "r²SCAN+rVV10", "starting_structure": "a measured one from the Crystallography Open Database"}, "values": {"electron_mass_mₑ": 2.4, "electron_masses_by_direction_mₑ": {"at 17° from the normal to the ab plane": 1.7, "along b": 2.6, "at 17° from a": 3.6}, "electron_density_of_states_mass_mₑ": 2.1, "effective_density_of_conduction_states_at_300_K_per_cm3": 7.9e+19, "conduction_bottom_at": "zone-boundary point k = (0.5, 0, 0)", "distance_to_the_next_conduction_band_eV": 0.0, "hole_mass_mₑ": 5.4, "hole_masses_by_direction_mₑ": {"along a": 1.8, "along b": "over 50", "along c": "over 50"}, "hole_density_of_states_mass_mₑ": 7.5, "effective_density_of_valence_states_at_300_K_per_cm3": 5.1e+20, "valence_top_at": "Γ", "distance_to_the_next_valence_band_eV": 0.0}, "ground_state": {"method": "r²SCAN+rVV10", "program": "dft", "energy_above_hull_meV_per_atom": 359, "magnetic_order": "none"}, "notes_on_the_results": {"notes": ["Holes, whose edge lies at Γ: 1.81 mₑ along a, 300 along b and 500 along c, with a harmonic mean of 5.39. Their density-of-states mass, with all bands and valleys, is 7.49 mₑ. At the edge's own wavevector, the next band lies 0.01 eV lower. Among the states within 0.1 eV of the edge, that vertical distance falls to zero.", "The remaining notes are on the crystal's structure and ground state.", "Its volume ends 6% smaller than in the measured structure from which it began. The calculation leaves out thermal and zero-point expansion."], "on_the_method": {"known_error": "We have no test on crystals of molecules or on bands as narrow as its holes', whose masses depend strongly on the functional, and whose real carriers often hop as small polarons."}}, "run_times": {"this_property": ["r²SCAN+rVV10 single point with band energies, 6 runs (68 atoms, 21 k-points): from 45 s (bands at 25 k-points) to 2.8 min (bands at 320 k-points) on 16 vCPUs (Intel Xeon), summing to 10 min.", "BoltzTraP2, band interpolation and Boltzmann transport (68 atoms, 10 bands, 448 irreducible k-points): 9 s on 4 vCPUs (AMD EPYC).", "Together these used 2.8 vCPU-hours."]}}